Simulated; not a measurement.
{"what": "The passage of one Bi atom through monolayer 1T-TiS₂ with one S vacancy in the upper face.", "series": ["Metals through monolayer 1T-TiS₂ with one S vacancy in the upper face (the metal changes)", "Bi through openings in monolayer 1T-TiS₂ (the opening changes)", "Bi through sheets with one chalcogen vacancy in the upper face (the sheet changes)"], "method": "Plane-wave PAW DFT in our DFT code, with a smooth cutoff about 360 eV, Gaussian smearing of 0.05 eV, a dipole correction and a search for lower electronic states at each minimum and top. Structures, and every value that names no other method, are from r²SCAN+rVV10 on a shifted 2×2 k-mesh, at its own lattice constant. The values of HSE06+rVV10, rev-vdW-DF2, RPBE are single points at those structures, and not their own minima or saddles. HSE06's rVV10 has our DFT code's own fitted damping. RPBE has no dispersion. Each value under energies includes the change that r²SCAN+rVV10 gave on a shifted 4×4 k-mesh. The periodic cell is neutral, with one guest, and the sheet free-standing, with no substrate, metal film or field. Energies are static, with no zero-point or thermal terms, and with collinear spin and no spin–orbit coupling.", "search": "The learned potential PET-MAD-S 1.6 proposed the structures: it dropped the atom on up to ten spots of each face (or of one, where they're alike) and put it at 16 random places in the sheet, all within 2.6 Å of the defect's middle, and relaxed 7 ways through, of which 2 had their minima relaxed in DFT. The minima and tops given here were then relaxed in r²SCAN+rVV10, with every atom free and the cell fixed, the tops by a climbing elastic band. The atom was also dropped into the widest channel in r²SCAN+rVV10 itself. The path is the lowest over all those hops, which may be joined through copies by symmetry. Hops that looked far lower than the highest weren't climbed. No path was tried on which the atom stays behind in place of one of the sheet's, so a lower route may exist. The landings and the path were chosen on the coarser k-mesh. In choosing the deepest minimum, one more within 0.15 eV of the lowest was also compared on the finer one.", "lab_check": "The barriers are unchecked, as we found no measured one for a metal's passage through a known opening. Against related measurements, mostly on supported sheets or bulk crystals, r²SCAN+rVV10 missed two of our marks. Taking a top under the free atom's energy plus 0.3 eV as passable, it gave 4 of 5 reported outcomes (3 of them inferred with DFT's help), but not the only one that was blocked, Au at bilayer silica. For K on graphene it gave a binding 46% (0.46 eV) stronger, and a height just over 7% lower, than those on graphite, against marks of 25% and 7%. It met our marks on 6 bond lengths in graphene's holes (1.2% off on average; 4 are EXAFS fits of N-doped carbon powders) and on adatoms' sites and magnetism (5 of 6 right, but not Co's site).", "known_errors": "The search can miss a lower path or minimum. A second one, with other random starts and twice the effort, moved 5 of 58 random cases' barriers by over 0.1 eV: one down by 0.4 eV (53%), and four up by 8 to 14%. Another learned potential led DFT to a barrier over 0.1 eV lower in 2 of 27 (by 4 to 5%), and to such a deeper minimum in 1 of 28 (by 7% of its binding). Cells about twice as large moved 10 barriers by 0.05 eV on average (1.5% of their mean, but 45% of the smallest), and their binding energies by up to 7%, though the cases that depend most on the k-mesh weren't among them. In 4 cases VASP, on the same structures, differed by up to 0.02 eV in the barrier (at most 8%) and up to 0.13 eV in the binding energy (29% of that one).", "definitions": "A minimum counts if the guest has pulled none of the sheet's atoms from its place and lies within 3.4 Å of the defect's axis, or else only where no other was found. A landing is the lowest such one that an atom dropped from that side relaxed into, which can lie within the sheet, or at which the proposed paths stopped at over 1.9 Å from the middle on that side, if the way from there has the same top. A barrier is the path's top over that landing, so it leaves out the energy to get away again afterwards. The binding energy is the free atom's and the empty sheet's, less that of the deepest minimum that counts, which needn't lie on the path. A height is over the sheet's middle plane, as that lies about the atom. The solid metal is rhombohedral Bi.", "empty_sheet": {"cell": "Ti16S31", "unstrained_lattice_constant_A": 3.411, "faces_are_alike": false, "widest_straight_channel_radius_to_the_nuclei_A": 1.9, "cell_moment_muB": {"r²SCAN+rVV10": 1.98, "HSE06+rVV10": 2.0, "rev-vdW-DF2": 1.12, "RPBE": 1.4}, "work_function_of_the_upper_face_eV": 5.68, "about": "This is the lowest form that was found from starts near the plain cut. One whose atoms have hopped to other sites could be lower.", "largest_move_as_the_opening_relaxed_A": 0.4}, "free_atom_moment_muB": {"r²SCAN+rVV10": 3.0, "HSE06+rVV10": 3.0, "rev-vdW-DF2": 3.0, "RPBE": 3.0}, "energies": {"barrier_from_above_eV": {"r²SCAN+rVV10": 3.3, "HSE06+rVV10": 3.15, "rev-vdW-DF2": 3.08, "RPBE": 3.08}, "barrier_from_below_eV": {"r²SCAN+rVV10": 2.35, "HSE06+rVV10": 2.26, "rev-vdW-DF2": 2.18, "RPBE": 2.28}, "binding_energy_eV": {"r²SCAN+rVV10": 2.15, "HSE06+rVV10": 2.28, "rev-vdW-DF2": 2.53, "RPBE": 1.65}, "top_over_the_free_atom_eV": {"r²SCAN+rVV10": 1.15, "HSE06+rVV10": 0.88, "rev-vdW-DF2": 0.55, "RPBE": 1.43}, "deepest_minimum_over_the_solid_metal_eV": {"r²SCAN+rVV10": 0.4}, "top_over_the_solid_metal_eV": {"r²SCAN+rVV10": 3.7}, "deepest_minimum_over_an_adatom_on_the_perfect_sheet_eV": {"r²SCAN+rVV10": -0.85, "HSE06+rVV10": -1.22, "rev-vdW-DF2": -0.78, "RPBE": -0.64}, "top_over_an_adatom_on_the_perfect_sheet_eV": {"r²SCAN+rVV10": 2.45, "HSE06+rVV10": 1.93, "rev-vdW-DF2": 2.3, "RPBE": 2.44}}, "agreement": {"barrier_from_above": "The 4 functionals span 0.22 eV (7% of r²SCAN+rVV10's value), and agree on the sign.", "binding_energy": "The 4 functionals span 0.88 eV (41% of r²SCAN+rVV10's value), and agree on the sign.", "top_over_the_free_atom": "The 4 functionals span 0.88 eV (77% of r²SCAN+rVV10's value), and agree on the sign."}, "rates": {"about": "log₁₀ of the passages a second of an atom at the upper landing, by Arrhenius's law with an assumed, and not calculated, attempt frequency of 10¹³ per second. It leaves out getting away on the far side, and the atom's leaving by easier ways.", "at_100_C": {"r²SCAN+rVV10": -31.6, "HSE06+rVV10": -29.5, "rev-vdW-DF2": -28.6, "RPBE": -28.6, "spread_in_decades": 3.0}, "at_400_C": {"r²SCAN+rVV10": -11.7, "HSE06+rVV10": -10.6, "rev-vdW-DF2": -10.1, "RPBE": -10.1, "spread_in_decades": 1.6}}, "landing_from_above": {"height_A": 2.22, "nearest_neighbours_A": {"S": [2.69, 2.69], "Ti": [3.06, 3.07]}, "guest_hirshfeld_moment_muB": 0.04, "guest_bader_charge_e": 0.57, "largest_move_of_a_sheet_atom_A": 0.21, "cell_moment_muB": {"r²SCAN+rVV10": 2.95, "HSE06+rVV10": 3.0, "rev-vdW-DF2": 1.76, "RPBE": 2.19}, "work_function_of_the_upper_face_eV": 5.34}, "landing_from_below": {"height_A": -3.13, "nearest_neighbours_A": {"S": [2.54, 2.54], "Ti": [3.1]}, "guest_hirshfeld_moment_muB": 0.06, "guest_bader_charge_e": 0.76, "largest_move_of_a_sheet_atom_A": 0.19, "cell_moment_muB": {"r²SCAN+rVV10": 2.99, "HSE06+rVV10": 3.0, "rev-vdW-DF2": 2.19, "RPBE": 2.64}, "work_function_of_the_upper_face_eV": 5.63}, "top_of_the_path": {"height_A": -1.93, "nearest_neighbours_A": {"S": [2.59, 2.61, 2.61], "Ti": [2.97]}, "guest_hirshfeld_moment_muB": 0.04, "guest_bader_charge_e": 0.7, "sheet_bonds_opened": ["S–Ti from 2.40 to 4.28 Å", "S–Ti from 2.40 to 4.26 Å"], "sheet_bonds_made": ["S–Ti from 4.01 to 2.50 Å"], "largest_move_of_a_sheet_atom_A": 1.32, "cell_moment_muB": {"r²SCAN+rVV10": 3.0, "HSE06+rVV10": 3.0, "rev-vdW-DF2": 2.27, "RPBE": 2.81}, "work_function_of_the_upper_face_eV": 5.61, "energy_of_bending_the_sheet_alone_eV": 4.39}, "path": {"about": "From above to below, in r²SCAN+rVV10, without the finer mesh. Energies count from the landing from above, and the images' include the smearing's entropy.", "steps": [{"minimum_eV": 0.0, "height_A": 2.22, "nearest_neighbours_A": {"S": [2.69, 2.69], "Ti": [3.06, 3.07]}}, {"hop": "climbed", "top_eV": 2.16, "images_height_A": [2.22, 2.21, 2.22, 2.03, 1.26, 0.95, 0.45], "images_eV": [0.0, 0.02, 0.03, 0.32, 1.54, 2.17, 1.95], "images_cell_moment_muB": [3.0, 3.0, 3.0, 1.0, 3.0, 3.0, 3.0]}, {"minimum_eV": 1.95, "height_A": 0.45, "nearest_neighbours_A": {"S": [2.57, 2.57], "Ti": [2.84, 3.03, 3.03]}}, {"hop": "climbed", "top_eV": 3.29, "images_height_A": [0.45, -0.21, -1.07, -1.93, -2.85, -2.94, -2.93, -3.16, -3.13], "images_eV": [1.95, 2.37, 3.13, 3.29, 2.4, 2.2, 1.57, 1.26, 0.95], "images_cell_moment_muB": [3.0, 3.0, 3.0, 3.0, 4.0, 4.9, 5.0, 4.9, 3.0]}, {"minimum_eV": 0.94, "height_A": -3.13, "nearest_neighbours_A": {"S": [2.54, 2.54], "Ti": [3.1]}}], "crosses_this_far_from_the_axis_A": 1.2, "higher_paths_tops_eV": [4.34]}, "structures": {"about": "Cartesian positions in Å, from r²SCAN+rVV10, of the guest and of 24 of the sheet's atoms about its way.", "cell": [[13.645, 0.0, 0.0], [-6.822, 11.817, 0.0], [0.0, 0.0, 17.0]], "empty": ["Ti -1.99 1.11 -0.25", "S -1.68 -0.97 -1.39", "S -1.72 2.87 1.35", "S -3.55 2.06 -1.51", "Ti 1.76 -4.97 0.07", "Ti -0.02 -2.27 -0.25", "S 1.62 -2.92 1.35", "S 0.01 -4.10 -1.51", "Ti 2.00 1.15 -0.21", "S 3.35 0.04 1.37", "S 1.65 -0.95 -1.35", "Ti 0.01 3.92 -0.02", "S 1.71 2.89 1.37", "S 0.00 1.90 -1.35", "Ti 3.41 -1.94 -0.01", "S 3.41 -3.95 -1.38", "S 3.56 2.05 -1.51", "S -3.34 0.03 1.36", "S -5.14 -0.99 -1.39", "Ti -1.76 -4.99 0.05", "S 0.00 -5.90 1.46", "Ti -3.42 -1.97 0.00", "S -1.64 -2.91 1.36", "S -3.42 -3.96 -1.38"], "landing_from_above": ["Bi 0.71 -0.40 2.07", "Ti -1.92 1.12 -0.22", "S -1.71 -0.95 -1.46", "S -1.67 2.85 1.39", "S -3.54 2.04 -1.45", "Ti 1.71 -5.01 0.02", "Ti -0.02 -2.16 -0.34", "S 1.66 -2.82 1.37", "S 0.00 -4.10 -1.50", "Ti 1.85 1.09 -0.35", "S 3.28 -0.02 1.37", "S 1.74 -1.00 -1.52", "Ti -0.01 3.94 0.00", "S 1.65 2.79 1.35", "S -0.03 1.96 -1.46", "Ti 3.47 -2.01 -0.13", "S 3.41 -3.99 -1.40", "S 3.56 2.05 -1.50", "S -3.31 0.02 1.38", "S -5.14 -0.96 -1.37", "Ti -1.73 -4.97 0.06", "S 0.01 -5.87 1.49", "Ti -3.41 -1.97 -0.02", "S -1.59 -2.83 1.35", "S -3.41 -3.96 -1.37"], "landing_from_below": ["Bi 0.00 -1.24 -3.22", "Ti -1.98 1.28 -0.15", "S -1.68 -0.86 -1.35", "S -1.70 2.96 1.42", "S -3.56 2.08 -1.49", "Ti 1.73 -5.02 0.05", "Ti 0.00 -2.37 -0.34", "S 1.62 -2.92 1.30", "S 0.00 -4.26 -1.53", "Ti 1.98 1.28 -0.15", "S 3.29 0.00 1.30", "S 1.68 -0.86 -1.35", "Ti 0.00 3.97 0.03", "S 1.70 2.96 1.42", "S 0.00 1.96 -1.33", "Ti 3.49 -2.09 0.02", "S 3.42 -3.97 -1.42", "S 3.56 2.08 -1.49", "S -3.29 0.00 1.30", "S -5.13 -0.99 -1.40", "Ti -1.73 -5.02 0.05", "S 0.00 -5.93 1.50", "Ti -3.49 -2.09 0.02", "S -1.62 -2.92 1.30", "S -3.42 -3.97 -1.42"], "top_of_the_path": ["Bi -0.01 -1.76 -1.90", "Ti -2.07 1.11 -0.36", "S -2.40 -0.72 -1.84", "S -1.68 2.82 1.30", "S -3.67 2.14 -1.49", "Ti 2.03 -5.02 -0.04", "Ti 0.00 -3.20 0.69", "S 2.04 -2.93 1.51", "S 0.01 -4.30 -1.41", "Ti 2.07 1.11 -0.35", "S 3.32 0.04 1.33", "S 2.39 -0.73 -1.83", "Ti 0.00 3.86 -0.09", "S 1.68 2.82 1.30", "S 0.00 1.75 -1.42", "Ti 3.58 -1.89 -0.10", "S 3.49 -3.92 -1.46", "S 3.67 2.13 -1.49", "S -3.32 0.03 1.32", "S -5.30 -0.85 -1.36", "Ti -2.03 -5.02 -0.04", "S 0.00 -5.60 1.39", "Ti -3.57 -1.89 -0.11", "S -2.05 -2.93 1.51", "S -3.48 -3.91 -1.47"]}, "run_times": ["relaxation with r²SCAN+rVV10 in our DFT code (3 atoms): 6 s on 8 vCPUs (AMD EPYC).", "starting structures, relaxed by the learned potential PET-MAD-S 1.6 (47 atoms): 35 s on 4 vCPUs (AMD EPYC).", "r²SCAN+rVV10 relaxations in our DFT code, with searches for lower electronic states, 24 runs (47 to 48 atoms): 149 to 1,065 s each on 16 vCPUs (AMD EPYC, Intel Xeon).", "a search for resting places and paths, by the learned potential PET-MAD-S 1.6 (48 atoms): 356 s on 8 vCPUs (Intel Xeon).", "r²SCAN+rVV10 climbing elastic band in our DFT code, with a search for lower electronic states at its top, 3 runs (48 atoms): 866 to 4,720 s each on 16 vCPUs (AMD EPYC, Intel Xeon).", "single points in our DFT code, with searches for lower electronic states, by r²SCAN+rVV10, rev-vdW-DF2, RPBE, 6 runs (1 to 48 atoms): 36 to 1,933 s each on 16 vCPUs (AMD EPYC, Intel Xeon, Intel Xeon 6975P-C).", "HSE06+rVV10 single point in our DFT code, started from r²SCAN+rVV10's, with searches for lower electronic states, 3 runs (48 atoms): 36 to 65 s each on one H100.", "single points in our DFT code, with searches for lower electronic states, by r²SCAN+rVV10 (47 atoms): 337 s on 16 vCPUs (AMD EPYC).", "HSE06+rVV10 single point in our DFT code, started from r²SCAN+rVV10's, with searches for lower electronic states, 2 runs (1 to 47 atoms): 12 to 37 s each on one H200.", "r²SCAN+rVV10 relaxation of the solid metal in our DFT code (2 atoms): 14 s on 8 vCPUs (AMD EPYC)."]}